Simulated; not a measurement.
{"formula": "Rb2NaDyCl6", "space_group": "Fm-3m", "property": "refractive index and optical absorption", "method": {"name": "r²SCAN+rVV10 by independent particles, moved to HSE06's gap, without excitons, local fields, phonons or spin–orbit coupling", "program": "our DFT code", "known_error": "We have no test with 4f electrons held in the core, and in our tests on 54 other crystals with direct gaps over 1.2 eV, it missed the refractive index measured below the gap by 3% on average."}, "notes": ["The 4f electrons of Dy are held in the core, so every transition from or to them is missing, and the real crystal can absorb light below these onsets.", "The onsets rest on HSE06's gap, which is too narrow in such halides, and leave out excitons, which lower a real edge and so take back part of that error. In our tests on five, that gap lay from 1.5 eV under the measured edge of absorption to 0.3 above it.", "The remaining notes are on the crystal's structure and ground state.", "Dy is calculated as trivalent, with its 4f electrons held in the core, so their moment and levels are left out. Its PAW file is pslibrary's, regenerated with an added f projector that was set by agreement with VASP.", "The gap in r²SCAN+rVV10 is usually too narrow, but the 4f levels that are left out, above all Pr's and Tb's, can really lie inside a wide gap, and make the real one narrower still."], "values": {"refractive_index_at_long_wavelengths": 1.65, "electronic_permittivity": 2.72, "refractive_index_at_589_nm": 1.67, "abbe_number": 43, "onset_of_direct_absorption_at_1_per_μm_eV": 6.67, "onset_above_band_gap_eV": 0.17, "onset_of_direct_absorption_at_10_per_μm_eV": 6.82, "direct_absorption_at_589_nm_per_μm": 0, "efficiency_of_an_ideal_solar_cell_0.5_μm_thick_by_direct_absorption_percent": 0.0}, "structure": {"cell": {"a": 10.533}, "sites": [["Rb", "8c", 0.25, 0.25, 0.25], ["Na", "4a", 0, 0, 0], ["Dy", "4b", 0.5, 0.5, 0.5], ["Cl", "24e", 0.2528, 0, 0]], "relaxed_in": "r²SCAN+rVV10", "starting_structure": "a calculated one from the Materials Project"}, "ground_state": {"method": "r²SCAN+rVV10", "program": "our DFT code", "energy_above_hull_meV_per_atom": 15, "magnetic_order_without_4f_moments": "none"}, "notes_on_the_results": {"notes": ["Every transition is moved up by 0.75 eV, which makes the least direct gap 6.50 eV, as in HSE06. That is also its band gap.", "The transition across r²SCAN+rVV10's least direct gap, at Γ, is forbidden or nearly so: its Kane energy 2|p|²/m is under 0.01 eV. The first transition at that point whose mean Kane energy is 1 eV or more lies 0.29 eV higher.", "Up to 14 eV, the mean ε₂, smoothed by 0.1 eV, has peaks of 4.7 at 7.2 eV, 4.7 at 10.0 eV and 3.0 at 11.1 eV.", "The remaining notes are on the crystal's structure and ground state.", "The crystal lies 15 meV per atom above another structure of this formula, one from Alexandria in space group P2_1/c."]}, "run_times": {"this_property": ["Our DFT code, HSE06 single point with band energies (10 atoms, 16 k-points, bands at 2 k-points): 24 s on 16 vCPUs (Intel Xeon).", "Our DFT code, r²SCAN+rVV10 single point with independent-particle optics (10 atoms, 4×4×4 k-mesh, 102 bands, k·p interpolation between the k-points): 40 s on 4 vCPUs (Intel Xeon).", "Our DFT code, r²SCAN+rVV10 single point with independent-particle optics (10 atoms, 4×4×4 k-mesh, 1 k-point for the optics, 38 empty bands): 26 s on 4 vCPUs (Intel Xeon).", "Together these used 11 vCPU-minutes."]}}